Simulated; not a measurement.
{"material": "amorphous La₈₄Al₁₆ oxide", "nominal_atomic_percent": {"Al": 6.4, "La": 33.6, "O": 60.0}, "how_its_cells_were_made": "The learned potential PET-MAD-S 1.6 cooled 6 melts of about 100 atoms (starting temperature 3700 to 4200 K) at 80 to 92 K/ps, with its pressure corrected to DFT's, to 45% of their starting temperature, and then to 300 K in a few ps. VASP, in r²SCAN+rVV10 without spin, then relaxed each glass's atoms and volume at 0 K. Springs kept the hot anions from pairing. So fast a quench leaves more disorder than a real glass has, and the composition may really crystallise or unmix.", "cell": "Number 2 of 6. One cell's values scatter about the glass's.", "atoms_in_the_cell": {"Al": 7, "La": 33, "O": 60}, "structure": {"method": "A learned potential's quench, last relaxed in r²SCAN+rVV10 by our DFT code.", "cubic_cell_side_angstrom": 11.735, "positions_angstrom": {"Al": [[8.69, 11.12, 1.29], [10.58, 2.4, 6.51], [9.03, 8.8, 3.71], [6.22, 1.53, 1.23], [7.59, 0.69, 6.5], [4.82, 8.55, 10.6], [9.37, 6.33, 10.6]], "La": [[10.16, 5.36, 4.28], [3.15, 0.39, 10.1], [11.49, 4.45, 0.69], [8.49, 2.17, 3.28], [2.53, 9.55, 0.79], [4.29, 7.03, 2.46], [0.02, 0.61, 0.62], [2.34, 6.51, 10.12], [10.96, 6.12, 7.78], [6.53, 6.87, 5.26], [3.45, 0.79, 2.59], [3.88, 3.8, 0.36], [8.57, 8.88, 7.31], [6.77, 11.28, 10.12], [7.47, 5.18, 1.87], [4.76, 9.38, 7.4], [6.21, 10.61, 3.9], [0.79, 3.28, 9.09], [6.28, 6.18, 9.17], [11.66, 7.83, 2.2], [2.58, 5.86, 6.21], [1.21, 3.36, 3.75], [4.99, 3.61, 4.32], [8.63, 3.13, 10.64], [2.49, 1.0, 6.33], [10.39, 0.39, 8.92], [1.13, 9.68, 7.8], [7.96, 3.95, 6.77], [2.83, 9.55, 4.55], [11.11, 11.55, 4.47], [7.8, 8.26, 0.66], [11.11, 8.99, 10.66], [4.97, 3.03, 8.28]], "O": [[7.09, 0.04, 0.88], [9.96, 7.28, 0.23], [4.33, 5.9, 4.53], [6.52, 7.4, 2.5], [9.13, 1.48, 6.99], [8.44, 1.02, 9.91], [9.53, 4.09, 2.17], [6.55, 8.66, 10.49], [0.16, 1.45, 7.14], [4.16, 10.16, 2.48], [7.2, 10.96, 7.51], [4.28, 10.19, 10.66], [0.36, 5.75, 5.62], [0.63, 11.06, 10.01], [3.26, 3.14, 2.76], [0.3, 5.46, 2.7], [9.77, 0.5, 2.11], [4.57, 4.74, 9.96], [1.1, 7.64, 0.03], [1.76, 4.38, 11.1], [2.72, 8.26, 6.57], [9.1, 10.24, 11.55], [8.98, 6.23, 6.26], [11.0, 2.15, 10.6], [5.17, 4.92, 1.89], [2.75, 2.17, 8.6], [7.79, 5.84, 11.24], [3.04, 3.37, 5.68], [4.05, 11.65, 4.91], [0.58, 7.75, 8.98], [0.56, 2.61, 1.67], [1.35, 0.99, 3.95], [10.66, 9.38, 3.99], [1.54, 5.26, 8.24], [4.25, 7.75, 9.14], [4.65, 1.64, 0.48], [1.06, 10.67, 5.72], [5.09, 8.88, 5.08], [2.14, 8.19, 2.83], [9.29, 7.17, 3.06], [10.46, 3.82, 7.51], [3.07, 11.0, 7.92], [0.17, 9.98, 1.14], [6.53, 7.83, 7.43], [8.01, 0.27, 4.82], [5.3, 1.08, 9.44], [10.46, 2.7, 4.78], [9.25, 7.37, 9.2], [2.28, 0.16, 0.67], [7.32, 2.86, 0.94], [5.85, 5.06, 6.91], [7.33, 3.94, 8.96], [7.45, 4.34, 4.23], [7.92, 8.9, 5.03], [6.45, 2.08, 6.48], [4.07, 7.62, 0.14], [5.95, 1.5, 2.99], [8.26, 9.83, 2.46], [10.39, 4.97, 10.21], [10.44, 9.98, 8.11]]}}, "density": {"method": "The volume that VASP's r²SCAN+rVV10 gave after the learned potential's quench.", "known_error": "It was 4% from the measured density (root mean square) in 45 oxide glasses and dense films.", "g_per_cm3": 5.89}, "thermal_conductivity": {"method": "Calculated by the harmonic theory of Allen and Feldman, in r²SCAN+rVV10 without spin, by our plane-wave PAW DFT code. That relaxed the cell's atoms again at its volume, to 0.003 eV/Å, and found its force constants by perturbation theory, at 500 eV and Γ. They were interpolated to 4×4×4 wavevectors, with the long-ranged forces of the Born charges. A mode's diffusivity sums its couplings to the others by the heat flux, and we gave that sum's delta function a Gaussian's standard deviation of 0.83 meV, which is four spacings of the lower half of the modes. The modes have Bose–Einstein statistics, and the structure is frozen at every temperature. Anharmonicity, the long free paths of sound waves, any electrons' heat and a film's interfaces are left out.", "known_error": "It usually reads low, and it failed its check on films. For about 55 bulk oxide glasses at room temperature, it gave a median 0.8 of the measured value, and 0.65 to 1.1 for eight in ten. About a quarter of those were measured as diffusivities, which we multiplied by our own heat capacities. For 19 oxide and nitride films the median was 0.8 too, but that range was 0.5 to 1.6, and it predicted the changes between one laboratory's films no better than assuming none. In–Zn and In–Ga–Zn oxides read 0.45 to 0.75, and no oxide of Hf or Zr could be checked. Other temperatures are nearly unchecked, and the cold values can be much lower still, as Si₃N₄'s was at 100 K.", "at_300_k_w_per_m_k": 0.723, "along_x_y_and_z_at_300_k_w_per_m_k": [0.722, 0.753, 0.694], "by_temperature_w_per_m_k": {"100 K": 0.425, "150 K": 0.556, "200 K": 0.637, "250 K": 0.689, "300 K": 0.723, "400 K": 0.763, "500 K": 0.783, "600 K": 0.795}}, "dielectric_response": {"method": "Perturbation theory in r²SCAN+rVV10 by our DFT code, on a shifted 2×2×2 mesh, with the ions' part from the harmonic modes at Γ. One soft mode can dominate that part in a cell.", "known_error": "These weren't themselves checked against measurements. In 356 oxide cells both constants were a median 2% above those of a method in VASP, whose static constant erred by about 25% against measured oxides. That one was 1.6 to 1.8 times too high for five of nine films with much La or Zr, and only 0.4 to 0.6 of the four highest measured constants, those of Nb₂O₅, SrTa₂O₆, LaLuO₃ and a bismuth borate.", "electronic_dielectric_constant": 4.1, "static_dielectric_constant": 22.6, "mean_born_charges_e": {"Al": 2.56, "La": 4.04, "O": -2.52}}, "run_times": ["r²SCAN+rVV10 relaxation, perturbation theory with a field and Allen–Feldman sums in our DFT code (100 atoms): 723 s on 16 vCPUs (AMD EPYC)."]}